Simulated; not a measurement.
{"formula": "RhPd2PtSn2", "space_group": "Pmc2_1", "property": "electric field gradients and quadrupole couplings", "method": {"name": "r²SCAN", "program": "our DFT code", "known_error": "These runs use's own PAW data, which differ from the ground state's."}, "notes": ["The gradients are for atoms at rest. Vzz is the tensor's principal value of largest size. A coupling is the size of eQVzz/h, for the isotope's tabulated quadrupole moment Q (Stone, IAEA, INDC(NDS)-0833, 2021). A site's number counts its element's sites in the structure's order.", "Spin–orbit coupling is left out, which can move the gradients at and beside Pt and Sn. In our tests it moved some heavy elements' by next to nothing, and Bi's in Bi₂Se₃ by over half.", "We haven't compared a gradient at Pt with measurement, so the known error doesn't cover it."], "structure": {"cell": {"a": 4.203, "b": 8.221, "c": 5.779}, "sites": [["Rh", "2a", 0, 0.0437, 0], ["Pd", "2a", 0, 0.3164, 0.3943], ["Pd", "2b", 0.5, 0.4608, 0.1172], ["Pt", "2b", 0.5, 0.1833, 0.7086], ["Sn", "2a", 0, 0.3553, 0.8588], ["Sn", "2b", 0.5, 0.137, 0.2523]], "relaxed_in": "r²SCAN", "starting_structure": "a calculated one from the Alexandria database"}, "values": {"sites": {"Rh": {"Vzz_1e21_V_per_m2": -3.62, "asymmetry": 0.42}, "Pd1": {"Vzz_1e21_V_per_m2": 3.62, "asymmetry": 0.09, "isotope": "105Pd", "quadrupole_coupling_size_MHz": 57.8, "highest_NQR_line_MHz": 17.3}, "Pd2": {"Vzz_1e21_V_per_m2": -4.24, "asymmetry": 0.33, "isotope": "105Pd", "quadrupole_coupling_size_MHz": 67.7, "highest_NQR_line_MHz": 19.9}, "Pt": {"Vzz_1e21_V_per_m2": 9.82, "asymmetry": 0.59, "Vzz_axis": "at 73° to its shortest bond (to Sn)"}, "Sn1": {"Vzz_1e21_V_per_m2": 12.0, "asymmetry": 0.37}, "Sn2": {"Vzz_1e21_V_per_m2": 12.6, "asymmetry": 0.05}}}, "ground_state": {"method": "r²SCAN", "program": "our DFT code", "energy_above_hull_meV_per_atom": 17, "magnetic_order": "none"}, "notes_on_the_results": {"notes": ["By Löwdin's projections in our DFT code, Pt's d orbitals hold 9.10 electrons, and dxy + dx²−y² − (dxz + dyz)/2 − dz² is +0.01, with z along the axis of Vzz. These counts move charge from anions to cations, so they compare only between sites with like neighbours, and to about 0.03 electron. A positive imbalance makes Vzz more positive, but uneven p orbitals, which aren't counted, often outweigh it.", "The gradient at Pd1, Pd2 and Pt is what is left of large parts that cancel. In our repeats of gradients over 0.3 × 10²¹ V/m² that passed our other checks, our DFT code's and VASP's sizes differed by over a quarter at 3 of 36 sites of Pd.", "At Rh, Pd1, Pd2, Sn1 and Sn2, a coarser mesh of k-points may change the gradient by up to a quarter, or by 0.04 × 10²¹ V/m² where it is small."]}, "run_times": {"this_property": ["Our DFT code, r²SCAN single point with electric field gradients (12 atoms, 972 k-points): 5.6 min on 4 vCPUs (Intel Xeon).", "Our DFT code, r²SCAN single point with electric field gradients on a coarser k-mesh as a check (12 atoms, 420 k-points): 59 s on 4 vCPUs (Intel Xeon).", "Our DFT code, r²SCAN single point (12 atoms, 420 k-points): 89 s on 4 vCPUs (AMD EPYC).", "Together these used 32 vCPU-minutes."]}}